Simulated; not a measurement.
{"formula": "GaPOSe3", "space_group": "P1", "property": "effective masses", "method": {"name": "r²SCAN without spin–orbit coupling or phonons, as the bare bands' conductivity masses, averaged over each edge's carriers at 300 K", "program": "The DFT code and BoltzTraP2 26.3.1", "known_error": "In our tests against HSE06 with spin–orbit coupling, r²SCAN's mean masses were 8% off for the electrons of 12 semiconductors and 13% off for the holes of nine, which were mostly too light."}, "notes": ["A carrier's mass is the harmonic mean over directions.", "The distance to the next band is the least at one k-point, among the states within 0.1 eV of the edge.", "Coordinates of k are in the reciprocal axes of the conventional cell.", "The remaining notes are on the crystal's structure and ground state.", "The gap in r²SCAN is typically 20 to 30% too narrow, by our tests."], "values": {"electron_mass_mₑ": 1.0, "electron_masses_by_direction_mₑ": {"at 19° from the normal to the bc plane": 0.58, "at 17° from c": 1.1, "at 23° from [011]": 2.6}, "electron_density_of_states_mass_mₑ": 2.2, "effective_density_of_conduction_states_at_300_K_per_cm3": 8.4e+19, "conduction_bottom_at": "near k = (0.04, −0.1, 0.52)", "distance_to_the_next_conduction_band_eV": 0.44, "hole_mass_mₑ": 1.4, "hole_masses_by_direction_mₑ": {"at 18° from b": 1.0, "at 5° from the normal to the ab plane": 1.3, "at 17° from a": 3.1}, "hole_density_of_states_mass_mₑ": 2.6, "effective_density_of_valence_states_at_300_K_per_cm3": 1.1e+20, "valence_top_at": "near k = (0.11, 0.65, −0.38)", "distance_to_the_next_valence_band_eV": 0.35}, "structure": {"cell": {"a": 5.493, "b": 6.012, "c": 5.871, "alpha": 120.26, "beta": 114.47, "gamma": 91.11}, "sites": [["Ga", "1a", 0, 0, 0], ["P", "1a", 0.7765, 0.2342, 0.4752], ["O", "1a", 0.8692, 0.0199, 0.2645], ["Se", "1a", 0.1396, 0.6033, 0.7884], ["Se", "1a", 0.4217, 0.3521, 0.2522], ["Se", "1a", 0.6294, 0.1032, 0.6981]], "relaxed_in": "r²SCAN", "starting_structure": "a calculated one from the Open Quantum Materials Database"}, "ground_state": {"method": "r²SCAN", "program": "dft", "energy_above_hull_meV_per_atom": 96, "magnetic_order": "none"}, "run_times": {"this_property": ["r²SCAN single point with band energies, 2 runs (6 atoms, 80 k-points): 13 s (bands at 2 k-points) and 32 s (bands at 197 k-points) on 4 vCPUs (AMD EPYC).", "r²SCAN single point with band energies, 4 runs (6 atoms, 80 k-points): from 10 s (bands at 265 k-points) to 15 s (bands at 320 k-points) on 16 vCPUs (AMD EPYC), summing to 50 s.", "BoltzTraP2, band interpolation and Boltzmann transport (6 atoms, 4 bands, 704 irreducible k-points): 11 s on 4 vCPUs (AMD EPYC).", "Together these used 17 vCPU-minutes."]}}